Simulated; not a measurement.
{"fragment": "SiHCl2", "formula": "SiHCl2", "face": "IrSi(011)", "about": "Part of a network of reactions for the thermal atomic layer deposition of IrSi on itself. The slab was cut from the crystal at rev-vdW-DF2's lattice (a = 5.556, b = 3.295, c = 6.265 Å), and is 7.4 Å thick, with its lowest 50% of atoms held and Si outermost. In rev-vdW-DF2 it had the lowest surface energy, by only 1 to 3%, of 38 endings of 9 low-index faces that aren't polar, each in its smallest cell, at chemical potentials midway between those of the film's equilibria with its two neighbouring solids. In rev-vdW-DF2's tests of this slab with Cl, CO and an adatom, a finer k-mesh than the energies' moved an energy of adsorption by up to 0.03 eV (1.6%), and more held layers by 0.07 eV (4.1%), where the percentages are of those energies' mean size.", "method": "Plane-wave PAW DFT. rev-vdW-DF2 made the structures and vibrations, from starts that learned potentials proposed, and r²SCAN+rVV10, optB88-vdW and RPBE are single points on those structures. optB88-vdW is close kin to rev-vdW-DF2, so their agreement shows little, and RPBE has no dispersion, so it binds large fragments too weakly. A star marks what is adsorbed. Each fragment is alone in its cell on a clean face, where a film that grows is crowded and rough. Energies are electronic, with no zero-point energy unless they say so. The slab is Ir48Si48, with its lowest 48 atoms held, in a cell of 1.57 nm² by 22.5 Å, with a dipole correction. Its k-mesh is 2×2 shifted for structures and 2×2 shifted for energies, which are extrapolated from a Gaussian smearing of 0.2 eV. Each energy had a search for lower electronic states. rev-vdW-DF2's also tested for a magnet, and the other methods have spin only where it found one. Free molecules and solids were relaxed in rev-vdW-DF2 too, in cells and meshes of their own, and each method has one cutoff for them and the slab. Atoms count as bonded within 1.22 times the sum of their covalent radii plus 0.1 Å, and hollows of different stacking aren't told apart. Wavenumbers are with the slab held still, so by the reduced mass the stretch of a bond to one of its atoms is too low, by up to about half where that atom is much the lighter.", "search": "The learned potential PET-MAD relaxed 112 starts, which were made by docking it at random sites. It then tried 64 changes to the lowest. Another learned potential relaxed 144 more starts. DFT relaxed 5 of the proposed structures.", "known_errors": ["Against 9 binding energies of H, O and small molecules on Ru, Rh and Ir, derived from measurements, the mean absolute error was 0.33 eV (29% of the mean size) in rev-vdW-DF2, 0.49 (43%) in r²SCAN+rVV10, 0.33 (29%) in optB88-vdW and 0.29 (25%) in RPBE. In rev-vdW-DF2, all of them were too strong. RPBE's error is mostly that of NH₃ and two alkanes, which it binds too weakly or not at all. In rev-vdW-DF2, 7 differences between them of over 0.2 eV (0.61 on average) were 25% off, and 100% had the right sign. So rev-vdW-DF2 missed our pass mark (0.2 eV and 25%, with differences under 50% off and 85% right in sign). Trends between faces are barely tested. No measured case had a halogen, a precursor or a large ligand, or was on Mo or a compound.", "A random 75 early fragments were searched again, about three times as hard and from another seed. In rev-vdW-DF2 that found a state over 0.1 eV lower (3% of a mean formation energy) in 6 of them, by at most 0.8 eV. The larger ones among them had had about 50 to 65 starts on PET-MAD, where later ones have 112."], "first_starts_that_became_something_else_on_PET-MAD": {"SiHCl* + Cl*": 15, "SiCl2* + H*": 13, "SiCl* + Cl* + H*": 4}, "formation_energy_eV": {"reaction": "2 HCl(g) + SiH4(g) → SiHCl2* + 2.5 H2(g)", "rev-vdW-DF2": -3.3, "r²SCAN+rVV10": -3.62, "optB88-vdW": -3.23, "RPBE": -2.3, "range": "1.32 eV, 42% of their mean size (0.39 eV without RPBE)", "signs": "agree"}, "in_rev-vdW-DF2": {"bonded": "Si to 2 Ir; H to 1 Ir; Cl to 1 Si", "bonds_to_the_slab_Å": {"Si2–Ir(s)": [2.3, 2.42], "H3–Ir(s)": [1.77], "Cl4–Si(s)": [2.58]}, "own_bonds_Å": {"Cl1–Si2": 2.06, "Si2–H3": 1.72, "Si2–Cl4": 2.19}, "bader_charge_e": 0.33, "bader_charges_e": {"Cl1": -0.73, "Si2": 2.13, "H3": -0.38, "Cl4": -0.69}, "work_function_eV": {"clean": 4.95, "with_it": 4.91}, "d_band_centre_of_the_bonded_atoms_when_clean_eV": -2.11, "largest_move_of_a_slab_atom_Å": 0.34, "wavenumbers_cm-1": "49 70 73 140 153 226 301 404 517 550 898 1524", "structure_Å": "Cl1 0.00 0.00 2.82; Si2 -0.66 -1.30 1.35; H3 -2.38 -1.11 1.42; Cl4 -0.64 -3.21 2.41; Ir(s) 0.27 -1.62 -0.72; Ir(s) -2.32 -0.59 -0.26; Si(s) 0.02 -3.93 0.02"}, "doubts": ["Some of these results are doubtful; see the notes after them."], "notes_on_the_results": {"doubts": ["In DFT 4 of its 5 starts didn't stay whole, and the lowest of those became SiHCl* + Cl*, so this minimum may be a high and short-lived one, whose energy is no guide to how strongly the face binds it."]}, "run_times": ["a search for a fragment's poses with the learned potential PET-MAD (100 atoms): 554 s on 16 vCPUs (AMD EPYC).", "relaxations with a learned potential, and not DFT (100 atoms): 17 s on one shared H100.", "rev-vdW-DF2 relaxation of a slab, 6 runs (96 to 100 atoms): 55 to 275 s each on 16 vCPUs (AMD EPYC, Intel Xeon).", "rev-vdW-DF2 single point on a slab, with a search for lower electronic states, 3 runs (96 to 100 atoms): 24 to 244 s each on 16 vCPUs (AMD EPYC).", "r²SCAN+rVV10 single point on a slab, with a search for lower electronic states, 2 runs (96 to 100 atoms): 126 to 160 s each on 16 vCPUs (AMD EPYC, Intel Xeon).", "optB88-vdW single point on a slab, with a search for lower electronic states, 2 runs (96 to 100 atoms): 24 to 94 s each on 16 vCPUs (AMD EPYC).", "RPBE single point on a slab, with a search for lower electronic states, 2 runs (96 to 100 atoms): 22 s each on 16 vCPUs (AMD EPYC).", "rev-vdW-DF2 force constants of an adsorbate by finite differences in the DFT code (100 atoms): 945 s on 16 vCPUs (AMD EPYC)."]}